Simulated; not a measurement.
{"formula": "TaAu4", "space_group": "I4/mmm", "property": "Mössbauer parameters", "of": {"nucleus": "197Au"}, "method": {"name": "r²SCAN", "program": "dft", "known_error": "Those of linear gold(I) were 11 to 38% too small, and those of square-planar gold(III) up to 1.9 mm/s off, most of all where the measured one is near zero."}, "notes": ["Spin–orbit coupling is left out, which can move the gradients at and beside Ta and Au. In our tests it moved some heavy elements' by next to nothing, and Bi's in Bi₂Se₃ by over half.", "The line was fitted to shifts from −1.47 to +2.45 mm/s, so one outside that range may be further off."], "caution": "Some of these results are doubtful; see the notes after them.", "values": {"sites": {"Au1": {"isomer_shift_mm_per_s": null, "quadrupole_splitting_mm_per_s": 0.38, "Vzz_1e21_V_per_m2": 3.6, "asymmetry": 0, "Vzz_axis": "along c"}, "Au2": {"isomer_shift_mm_per_s": null, "quadrupole_splitting_mm_per_s": -0.95, "Vzz_1e21_V_per_m2": -8.98, "asymmetry": 0, "Vzz_axis": "along c"}}}, "structure": {"cell": {"a": 2.927, "c": 20.383}, "sites": [["Ta", "2a", 0, 0, 0], ["Au", "4e", 0, 0, 0.1993], ["Au", "4e", 0, 0, 0.4035]], "relaxed_in": "r²SCAN", "starting_structure": "a calculated one from the Alexandria database"}, "ground_state": {"method": "r²SCAN", "program": "dft", "energy_above_hull_meV_per_atom": 0, "magnetic_order": "none"}, "notes_on_the_results": {"notes": ["The parameters are for atoms at rest. Velocities are for the γ ray of 77.3 keV. The splitting has the sign of eQVzz, for the ground level's tabulated quadrupole moment Q of +547 mb (Stone, IAEA, INDC(NDS)-0833, 2021). A site's number counts its element's sites in the structure's order.", "At Au1 the isomer shift comes out as −0.25 mm/s.", "At Au1, a coarser mesh of k-points changes the quadrupole splitting by 0.04 mm/s.", "At Au2 the isomer shift comes out as +2.56 mm/s.", "By Löwdin's projections in the DFT code, Au1's d orbitals hold 9.78 electrons, and dxy + dx²−y² − (dxz + dyz)/2 − dz² is 0.00, with z along the axis of Vzz; Au2's d orbitals hold 9.60 electrons, and dxy + dx²−y² − (dxz + dyz)/2 − dz² is +0.04, with z along the axis of Vzz. These counts move charge from anions to cations, so they compare only between sites with like neighbours, and to about 0.03 electron. A positive imbalance makes Vzz more positive, but uneven p orbitals, which aren't counted, often outweigh it.", "The isomer shift is against a source in Pt, from the density at the nucleus by a straight line that is fitted to the measured shifts of 12 sites. It misses those by nearly a fifth of their range, so the shift isn't given as a value."]}, "run_times": {"this_property": ["r²SCAN single point with electric field gradients (5 atoms, 4,608 k-points): 1.7 min on 4 vCPUs (Intel Xeon).", "r²SCAN single point with electric field gradients on a coarser k-mesh as a check (5 atoms, 2,048 k-points): 60 s on 4 vCPUs (Intel Xeon).", "r²SCAN single point (5 atoms, 1,152 k-points): 14 s on 4 vCPUs (AMD EPYC).", "Together these used 12 vCPU-minutes."]}}